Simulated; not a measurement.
{"formula": "RhPd4Pt15", "space_group": "P4/mmm", "property": "orbital make-up of the electronic states", "method": {"name": "r²SCAN, with Löwdin's projections of the states", "program": "our DFT code", "known_error": "In our tests on 61 crystals, our DFT code and VASP agreed within 0.05 eV on a centre and 1 point on a share nine times in ten, but another choice of orbitals often changes a share by 10 to 60% of itself, and typically moves a centre by 0.1 eV, or by 0.3 for an early metal's d and 0.7 for a metal's p."}, "notes": ["Our DFT code projects the states on free atoms' orbitals, made orthogonal by Löwdin's method, and our own script averages over energy, so counts and shares are approximate.", "A shell's centre is the mean energy of the middle 80% of its filled states, over all its element's atoms, and its marks are the means around their 10% and 90% points. Its count includes its share of the bonds, so a formally empty shell has one too.", "Energies are from the Fermi level, and states are counted down to −12 eV. A shell may have gaps between its marks, so its centre is a mean and needn't be a level. Weight in a distant band can pull a mark far out, and the centre too.", "Densities of states are of both spins, and are converged to about 5%, except beside narrow peaks and in dips. Those at the Fermi level are averaged over about 0.1 eV, so beside a steep edge they take in its tail.", "The rest of the states lies in shells that aren't named, such as most elements' outer s, or in no orbital, as between the atoms. Most metals' empty p shells aren't projected on, so their neighbours' counts and shares take in part of that weight.", "These states are calculated without spin–orbit coupling, which would split Pt 5d.", "The remaining notes are on the crystal's structure and ground state.", "The magnetic orders were compared without spin–orbit coupling, which is strong on Rh, and can change which is lowest.", "r²SCAN can give a metal moments that are too large, or that the real one lacks, and can choose the wrong order."], "structure": {"cell": {"a": 3.924, "c": 19.674}, "sites": [["Rh", "1a", 0, 0, 0], ["Pd", "2g", 0, 0, 0.1992], ["Pd", "2g", 0, 0, 0.4], ["Pt", "1c", 0.5, 0.5, 0], ["Pt", "2e", 0, 0.5, 0.5], ["Pt", "2h", 0.5, 0.5, 0.1995], ["Pt", "2h", 0.5, 0.5, 0.3999], ["Pt", "4i", 0, 0.5, 0.0986], ["Pt", "4i", 0, 0.5, 0.2999]], "relaxed_in": "r²SCAN", "starting_structure": "a calculated one from the Alexandria database"}, "values": {"filled_shells": {"Rh 4d": {"electrons_per_atom": 8.1, "centre_eV": -2.78, "lower_mark_eV": -5.8, "upper_mark_eV": -0.4}, "Pd 4d": {"electrons_per_atom": 9.2, "centre_eV": -2.87, "lower_mark_eV": -5.6, "upper_mark_eV": -0.5}, "Pt 5d": {"electrons_per_atom": 8.9, "centre_eV": -3.36, "lower_mark_eV": -5.9, "upper_mark_eV": -0.6}}, "states_at_the_fermi_level_per_eV_per_atom": 1.51, "mean_states_per_eV_per_atom_in_ranges_from_the_fermi_level": {"−1.5 to 0 eV": 1.37, "−0.3 to 0 eV": 1.65, "0 to 0.3 eV": 1.23, "0 to 1.5 eV": 0.58}, "shares_at_the_fermi_level_percent": {"Pt 5d": 71, "Pd 4d": 19, "Rh 4d": 5, "the rest": 5}, "states_at_the_fermi_level_per_eV_per_atom_of_its_element": {"Rh 4d": 1.64, "Pd 4d": 1.45, "Pt 5d": 1.43}}, "ground_state": {"method": "r²SCAN", "program": "our DFT code", "energy_above_hull_meV_per_atom": 3, "magnetic_order": "ferromagnetic"}, "notes_on_the_results": {"notes": ["Within 1.5 eV of the Fermi level the density of states, per eV and atom and averaged over about 0.1 eV, is highest (1.72) at −0.30 eV. Within 1.5 eV of the Fermi level it is lowest (0.22) at +1.35 eV.", "The remaining notes are on the crystal's structure and ground state.", "Spin–orbit coupling takes the ground state's largest spin moment from 1.19 to 0.75 μB."]}, "run_times": {"this_property": ["Our DFT code, r²SCAN single point with density of states (20 atoms, 243 k-points, 1,156-point k-mesh for the density of states, spin-polarised): 4.2 min on 16 vCPUs (Intel Xeon)."]}}